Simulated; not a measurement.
{"formula": "La2Rh7", "space_group": "R-3m", "property": "vacancy", "of": {"defect": "Rh vacancy", "site": ["Rh", "6c", 0, 0, 0.1116], "charge": 0}, "method": {"name": "r²SCAN supercell, relaxed in a fixed cell", "program": "dft", "known_error": "In 25 pure metals the vacancy's energy was 0.3 eV from the measured one on average and up to 1.1 eV off; no alloy or metallic compound was checked, and of magnetic compounds only two oxides, whose O vacancies were 0.3 and 0.9 eV too high."}, "notes": ["It is in a supercell of 72 atoms that repeats every 10.6 Å.", "An element's sites are numbered in the order in which the structure lists them."], "caution": "Some of these results are doubtful; see the notes after them.", "values": {"formation_energy_with_its_atom_put_in_its_element_eV": 0.83, "the_same_with_no_atom_moved_eV": 1.03, "element_as": "fcc Rh (space group Fm-3m)", "change_of_net_moment_muB": 0.0}, "structure": {"cell": {"a": 5.301, "c": 39.525}, "sites": [["La", "6c", 0, 0, 0.3534], ["La", "6c", 0, 0, 0.4497], ["Rh", "3a", 0, 0, 0], ["Rh", "6c", 0, 0, 0.1116], ["Rh", "6c", 0, 0, 0.2219], ["Rh", "9d", 0.5, 0, 0.5], ["Rh", "18h", 0.1668, 0.8332, 0.7243]], "relaxed_in": "r²SCAN", "starting_structure": "a calculated one from the Materials Project"}, "ground_state": {"method": "r²SCAN", "program": "dft", "energy_above_hull_meV_per_atom": 10, "magnetic_order": "none"}, "notes_on_the_results": {"notes": ["Of the sites that DFT relaxed, the cheapest is Rh2.", "Relaxing moves the nearest atoms: 9 Rh by under 0.01 Å on average; 3 La by 0.15 Å inwards.", "A learned potential (PET-OMat) gave DFT its first guesses. It finds the crystal itself ready to distort, which may be its own error, so it didn't look for other minima, and one may be lower. Also relaxed: Rh3, 0.09 eV higher (its largest move is La's 0.14 Å); Rh5, 0.66 eV higher (its largest move is Rh's 0.26 Å and its shortest new contact is Rh–Rh at 2.57 Å); Rh1, 0.85 eV higher (its largest move is La's 0.04 Å); Rh4, 0.97 eV higher. Part of that comparison is only on the relaxation's coarser k-points.", "The crystal lies above a mixture that has elemental Rh, so Rh's chemical potential in it may be above the element's, which would raise the energy by as much."]}, "run_times": {"this_property": ["The learned potential PET-OMat, relaxations of a supercell with a vacancy (71 atoms, 5 defect positions): 58 s on 16 vCPUs (Intel Xeon).", "r²SCAN relaxation in a fixed cell, 6 runs (16 k-points): from 29 s (71 atoms, 4 steps) to 2.6 min (71 atoms, 7 steps) on 16 vCPUs (Intel Xeon), summing to 6.2 min.", "r²SCAN single point, 18 runs: from 21 s (71 atoms, 16 k-points) to 5.7 min (71 atoms, 196 k-points) on 16 vCPUs (Intel Xeon), summing to 33 min.", "r²SCAN single point (18 atoms, 64 k-points): 20 s on 4 vCPUs (Intel Xeon).", "Together these used 11 vCPU-hours.", "Its runs, timed or not, include those on the perfect crystal, but not any shared ones behind its element's energy."]}}